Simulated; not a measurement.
{"formula": "ZnSnO3", "space_group": "R3c", "property": "point defect", "of": {"defect": "Cr on Sn's site"}, "method": {"name": "r²SCAN supercell at one k-point, searched from several starting structures in PBEsol, relaxed in VASP, given its energies by single points in our DFT code, corrected for its size, and set against HSE06's band edges", "program": "VASP 6.6.1 for the supercells' structures, with our DFT code for their energies, our DFT code for the band edges and the permittivity, and pydefect 0.10.1 for the correction", "known_error": "Twenty-nine levels of Ti to Cu, nearly all in tetrahedral semiconductors, were 0.2 eV from measured ones on average, but both in gaps of over 3.5 eV were 0.8 too high; formation energies were 0.5 eV off for Schottky and Frenkel pairs, nearly all in halides, and a like calculation of neutral oxygen vacancies was 0.8 eV off. All those tests but the oxygen vacancies' had VASP's energies for the supercells, and not our DFT code's. The cells weren't relaxed again in our DFT code, which would usually change the energies only slightly. A capture's relaxation and emission peak are more sensitive to that."}, "notes": ["Charges from +3 to −2 were calculated, in a supercell of 80 atoms whose images lie 10.5 Å apart. There, at one mean-value k-point, away from Γ, VASP relaxed 33 defect structures with PBEsol, and then, with r²SCAN, the best at each charge that the defect held. A relaxation stops, often at its first step in the second functional, once it is predicted to gain under 4 meV more in the first or 8 meV in the second, and that gain is counted. One that runs out of steps may have up to 50 meV left. The size correction (after Kumagai and Oba) uses a static permittivity of 13 to 22 by axis.", "The remaining notes are on the crystal's structure and ground state.", "The gap of an oxide of Zn, Cd, In or tetravalent Sn in r²SCAN is often half the real one."], "caution": "Some of these results are doubtful; see the notes after them.", "values": {"host_band_gap_eV": 3.14, "stable_charges": [2, 1, 0, -1], "transition_levels": [{"charges": "+2/+1", "above_valence_band_eV": 1.28, "below_conduction_band_eV": 1.86}, {"charges": "+1/0", "above_valence_band_eV": 1.48, "below_conduction_band_eV": 1.66}, {"charges": "0/-1", "above_valence_band_eV": 2.09, "below_conduction_band_eV": 1.05}], "formation_energy_with_fermi_level_at_valence_band_top_eV": {"+2": -1.56, "+1": -0.28, "0": 1.2, "-1": 3.28}, "formation_energy_with_fermi_level_in_mid_gap_eV": 1.2, "growth_for_these_energies": {"favours_the_defect": "most", "chemical_potentials_from_elements_at_0_K_eV": {"Cr": -4.69, "Sn": -3.41}, "in_equilibrium_with": ["the phases into which the crystal would decompose, in its place", "O₂ gas at 1000 K and 1 bar", "solid ZnO from the Materials Project", "solid ZnCr₂O₄ from the Materials Project"]}, "unpaired_electrons": {"+2": 0, "+1": 1, "0": 2, "-1": 3}, "capture_of_a_carrier": {"charge_before": 1, "captures": "electron", "zero_phonon_line_eV": 1.66, "relaxation_energy_eV": 0.75, "mean_phonon_energy_meV": 75, "huang_rhys_factor": 10.1, "classical_barrier_to_nonradiative_capture_eV": 0.28, "emission_peak_if_radiative_eV": 0.91, "emission_width_at_300_K_eV": 0.59}}, "structure": {"cell": {"a": 5.27, "c": 14.02}, "sites": [["Zn", "6a", 0, 0, 0], ["Sn", "6a", 0, 0, 0.2179], ["O", "18b", 0.0358, 0.3569, 0.2876]], "relaxed_in": "r²SCAN", "starting_structure": "a calculated one from the Materials Project"}, "ground_state": {"method": "r²SCAN", "program": "our DFT code", "energy_above_hull_meV_per_atom": 32, "magnetic_order": "none"}, "notes_on_the_results": {"notes": ["Aligned by the mean electrostatic potential, HSE06's valence-band top lies 0.94 eV below r²SCAN's, and its conduction-band bottom 0.19 eV above r²SCAN's, whose gap is 2.01 eV with the supercell's settings. These values leave out spin–orbit coupling, which hardly changes the ground state's gap. Unless it is said below, a deep level stays put while those edges move, so its depth changes by that edge's shift.", "The formation energies and levels are from single points in our DFT code with r²SCAN, at the same k-point, on the structures that VASP relaxed: the perfect cell's and the defect's at charges of +2, +1, 0 and −1. The elements' energies are our DFT code's too, as the chemical potentials are. The structures, the spins, the orbitals that decide which states count and the relaxation that follows a capture are VASP's. So are r²SCAN's own gap and band edges above.", "At a charge of +2, it has 6 O at 1.72 to 2.05 Å, where Sn had 6 O at 2.04 to 2.10 Å. At a charge of +1, with one unpaired electron and 80% of the atoms' spin on one Cr, it has 6 O at 1.73 to 2.05 Å, where Sn had 6 O at 2.04 to 2.10 Å. At a charge of 0, with two unpaired electrons and 92% of the atoms' spin on one Cr, it has 6 O at 1.88 to 2.03 Å, where Sn had 6 O at 2.04 to 2.10 Å. At a charge of −1, with three unpaired electrons and 97% of the atoms' spin on one Cr, it has 6 O at 2.00 to 2.04 Å, where Sn had 6 O at 2.04 to 2.10 Å.", "These energies put the crystal 32 meV per atom above its competing phases of other formulas, so it is taken as level with them, which narrows the chemical potentials' range or fixes them.", "At a charge of +1 the defect can capture an electron from the conduction-band bottom, which frees 1.66 eV. The atoms then move, by 1.8 amu^½ Å in mass-weighted distance, and give 0.75 eV to phonons, so the emission peaks at 0.91 eV. Of that relaxation, 0.32 eV is the correction for the cell's size, mostly for the ions' polarisation beyond it. The motion and its forces are only those within the cell. By the forces that set off that motion, the phonons' mean energy is 75 meV, and so the Huang–Rhys factor is 10. That makes the band 0.56 eV wide at half its height in the cold, and 0.59 eV at 300 K. The two states' parabolas cross 0.28 eV up, which is the classical barrier to capture without light. Any error in HSE06's gap passes into these energies. Stiff modes rule the phonons' mean energy, so the Huang–Rhys factor is a lower bound. This isn't the light of a transition within Cr's own d or f shells, which wasn't calculated. In our tests in GaN, this method's emission peaks were 0.15 to 0.9 eV too low.", "At a charge of 0 and −2 at least one starting structure didn't settle, or rearranged the whole cell, and is left out. Where Cr has a partly filled d or f shell, its levels are less sure, since r²SCAN misplaces such a shell.", "O₂ is taken as no richer than at 1000 K and 1 bar, and all else is at 0 K. With the Fermi level less than 0.78 eV above the valence-band top its energy is below zero, so it would form until it had pushed the Fermi level back.", "The charge +1 is stable by only 0.10 eV, which is within this method's error, so it may not be stable at all. Only the nearest neighbours are listed, so longer bonds may be left out. HSE06 often makes so wide a gap too narrow, by a few tenths of an eV or, in the widest, by over 2 eV, so levels may lie further from one edge or both than is given, and one just inside the true gap may be missed. The edges' error also passes into the formation energies of charged states, and of those with a shallow or localised carrier.", "The remaining notes are on the crystal's structure and ground state.", "Only estimates put some other structures of this formula higher, so one may still be lower. They rest partly on a stored DFT result in VASP's r²SCAN+rVV10, shifted by a fit to the scale of our DFT code's r²SCAN, and partly on a structure that a learned potential relaxed, and DFT didn't."]}, "run_times": {"this_property": ["Our DFT code, r²SCAN single point, 6 runs: from 4 s (10 atoms, 108 k-points) to 4.5 min (80 atoms, 1 k-point, spin-polarised) on 4 vCPUs, summing to 15 min.", "Our DFT code, HSE06 single point (10 atoms, 108 k-points): 14 s on 16 vCPUs (Intel Xeon).", "Our DFT code, r²SCAN single point with band energies (10 atoms, 196 k-points, bands at 4 k-points): 5 s on 4 vCPUs (AMD EPYC).", "Our DFT code, r²SCAN DFPT Γ-point phonons, permittivity and Born charges with their ground state (10 atoms, 5×5×5 k-mesh, further k-points of its own for the field's response): 28 s on 16 vCPUs (AMD EPYC).", "pydefect, finite-size charge corrections, 22 runs: 1 to 3 s each on 4 vCPUs, summing to 46 s.", "Its runs, timed or not, include those on the perfect crystal, and any on an element, but not those behind its hull of competing phases."]}}